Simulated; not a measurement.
{"formula": "Na2Be4(B2O5)(BO3)2", "space_group": "P1", "property": "a calculation that gave no result", "of": "the gap in a hybrid made for molecules, with unscreened exchange at long range", "method": {"name": "a long-range corrected hybrid, starting from the crystal as relaxed in r²SCAN", "program": "The DFT code and perhaps", "settings": {"hybrid": "LC-wPBE"}, "in_general": "CAM-B3LYP (Yanai et al., 2004) and LC-ωPBE (Vydrov and Scuseria, 2006) lack a crystal's screening. Spin–orbit coupling and zero-point motion are left out. Allowing for those, in our tests CAM-B3LYP's gaps were 1 to 3 eV too wide in semiconductors and main-group oxides, and LC-ωPBE's 4 to 5, reaching 5 and 7 with partly filled d shells. CAM-B3LYP was within about 1 eV in alkali halides and alkaline-earth fluorides. The DFT code gives the levels and the moments. Our own scripts find the band edges, taking levels between the k-mesh's points from a like hybrid of shorter range."}, "notes": ["Its times may leave out other runs that it had begun."], "structure": {"cell": {"a": 8.833, "b": 12.73, "c": 15.227, "alpha": 90, "beta": 89.98, "gamma": 69.61}, "sites": [["Na", "1a", 0, 0, 0], ["Na", "1a", 0.0038, 0.5012, 0.6624], ["Na", "1a", 0.0246, 0.4315, 0.2057], ["Na", "1a", 0.0282, 0.9516, 0.5334], ["Na", "1a", 0.1128, 0.5442, 0.9013], ["Na", "1a", 0.1223, 0.9852, 0.7621], ["Na", "1a", 0.1273, 0.4668, 0.4373], ["Na", "1a", 0.1839, 0.9072, 0.2991], ["Na", "1a", 0.475, 0.0304, 0.7975], ["Na", "1a", 0.5234, 0.485, 0.9381], ["Na", "1a", 0.5262, 0.9624, 0.2608], ["Na", "1a", 0.5279, 0.4134, 0.4033], ["Na", "1a", 0.623, 0.0028, 0.0396], ["Na", "1a", 0.6254, 0.513, 0.7014], ["Na", "1a", 0.6471, 0.96, 0.5085], ["Na", "1a", 0.6575, 0.4373, 0.1597], ["Be", "1a", 0.0341, 0.7934, 0.8874], ["Be", "1a", 0.0352, 0.264, 0.0613], ["Be", "1a", 0.0439, 0.2723, 0.5518], ["Be", "1a", 0.0623, 0.7396, 0.3931], ["Be", "1a", 0.0979, 0.1872, 0.8896], ["Be", "1a", 0.1036, 0.6871, 0.0554], ["Be", "1a", 0.1071, 0.1499, 0.3971], ["Be", "1a", 0.1124, 0.6582, 0.5622], ["Be", "1a", 0.2892, 0.2979, 0.8066], ["Be", "1a", 0.3009, 0.7772, 0.6369], ["Be", "1a", 0.3088, 0.2537, 0.3092], ["Be", "1a", 0.3149, 0.7701, 0.1462], ["Be", "1a", 0.3312, 0.1813, 0.6459], ["Be", "1a", 0.3337, 0.7, 0.809], ["Be", "1a", 0.3338, 0.1772, 0.1374], ["Be", "1a", 0.3586, 0.6506, 0.3028], ["Be", "1a", 0.5326, 0.2803, 0.0627], ["Be", "1a", 0.5395, 0.7896, 0.8976], ["Be", "1a", 0.5453, 0.253, 0.5557], ["Be", "1a", 0.5504, 0.7547, 0.39], ["Be", "1a", 0.5905, 0.1911, 0.8955], ["Be", "1a", 0.6067, 0.6686, 0.0521], ["Be", "1a", 0.6109, 0.6771, 0.5612], ["Be", "1a", 0.6182, 0.1462, 0.388], ["Be", "1a", 0.7911, 0.2928, 0.8114], ["Be", "1a", 0.8071, 0.7627, 0.1475], ["Be", "1a", 0.8076, 0.7856, 0.6382], ["Be", "1a", 0.8154, 0.2526, 0.3065], ["Be", "1a", 0.8282, 0.6971, 0.8055], ["Be", "1a", 0.8342, 0.1656, 0.1389], ["Be", "1a", 0.8356, 0.189, 0.6475], ["Be", "1a", 0.8544, 0.6542, 0.3127], ["B", "1a", 0.0611, 0.2392, 0.7244], ["B", "1a", 0.072, 0.725, 0.7249], ["B", "1a", 0.0782, 0.1944, 0.2259], ["B", "1a", 0.0829, 0.708, 0.2247], ["B", "1a", 0.3025, 0.2464, 0.9748], ["B", "1a", 0.3053, 0.4828, 0.0923], ["B", "1a", 0.3118, 0.7465, 0.9765], ["B", "1a", 0.3158, 0.9854, 0.9392], ["B", "1a", 0.3174, 0.4588, 0.2605], ["B", "1a", 0.3219, 0.9711, 0.1088], ["B", "1a", 0.3299, 0.9783, 0.6079], ["B", "1a", 0.3308, 0.2029, 0.4747], ["B", "1a", 0.3339, 0.7057, 0.4753], ["B", "1a", 0.3405, 0.9572, 0.4389], ["B", "1a", 0.3455, 0.4883, 0.7642], ["B", "1a", 0.3493, 0.4576, 0.5933], ["B", "1a", 0.5644, 0.7467, 0.7248], ["B", "1a", 0.5659, 0.2298, 0.7267], ["B", "1a", 0.5738, 0.2062, 0.2244], ["B", "1a", 0.5897, 0.6927, 0.2235], ["B", "1a", 0.8002, -0.0072, 0.8502], ["B", "1a", 0.8081, 0.2376, 0.9759], ["B", "1a", 0.8166, 0.7393, 0.9756], ["B", "1a", 0.8166, 0.4719, 0.5176], ["B", "1a", 0.8185, 0.2191, 0.4749], ["B", "1a", 0.8197, 0.9869, 0.682], ["B", "1a", 0.8203, 0.4553, 0.3519], ["B", "1a", 0.8259, 0.7197, 0.4742], ["B", "1a", 0.8353, 0.9627, 0.1821], ["B", "1a", 0.8403, 0.4889, 0.8478], ["B", "1a", 0.8436, 0.4695, 0.0161], ["B", "1a", 0.8674, 0.9475, 0.3512], ["O", "1a", 0.0045, 0.7116, 0.1469], ["O", "1a", 0.011, 0.177, 0.303], ["O", "1a", 0.0153, 0.6901, 0.302], ["O", "1a", 0.1875, 0.0192, 0.4155], ["O", "1a", 0.2017, 0.5281, 0.5681], ["O", "1a", 0.207, 0.255, 0.7239], ["O", "1a", 0.2096, 0.5592, 0.0358], ["O", "1a", 0.213, 0.7469, 0.7237], ["O", "1a", 0.2126, 0.0584, 0.8824], ["O", "1a", 0.2166, 0.2213, 0.225], ["O", "1a", 0.2191, 0.2618, 0.8975], ["O", "1a", 0.228, 0.2389, 0.0522], ["O", "1a", 0.2293, 0.7243, 0.2273], ["O", "1a", 0.23, 0.7574, 0.898], ["O", "1a", 0.2309, 0.7557, 0.0544], ["O", "1a", 0.2435, 0.7237, 0.5511], ["O", "1a", 0.244, 0.2238, 0.5513], ["O", "1a", 0.2465, 0.4749, 0.1771], ["O", "1a", 0.248, 0.2093, 0.3972], ["O", "1a", 0.2501, 0.9089, 0.6314], ["O", "1a", 0.2616, 0.4275, 0.7994], ["O", "1a", 0.2597, 0.9751, 0.0235], ["O", "1a", 0.2617, 0.6945, 0.3977], ["O", "1a", 0.2875, 0.3836, 0.3155], ["O", "1a", 0.307, 0.8949, 0.1667], ["O", "1a", 0.3531, 0.0534, 0.6643], ["O", "1a", 0.3835, 0.5667, 0.8118], ["O", "1a", 0.3952, 0.0453, 0.1312], ["O", "1a", 0.3954, 0.9694, 0.5231], ["O", "1a", 0.405, 0.4671, 0.6783], ["O", "1a", 0.408, 0.5202, 0.2862], ["O", "1a", 0.4456, 0.8858, 0.3818], ["O", "1a", 0.446, 0.3808, 0.5376], ["O", "1a", 0.4556, 0.412, 0.0695], ["O", "1a", 0.4638, 0.2333, 0.9766], ["O", "1a", 0.4673, 0.9207, 0.9149], ["O", "1a", 0.4752, 0.7231, 0.9738], ["O", "1a", 0.4836, 0.7498, 0.8022], ["O", "1a", 0.4881, 0.2237, 0.8043], ["O", "1a", 0.4902, 0.7023, 0.4764], ["O", "1a", 0.4906, 0.2167, 0.1474], ["O", "1a", 0.4958, 0.1791, 0.4753], ["O", "1a", 0.4993, 0.21, 0.6498], ["O", "1a", 0.5, 0.7202, 0.6492], ["O", "1a", 0.5066, 0.1834, 0.2998], ["O", "1a", 0.511, 0.6908, 0.1463], ["O", "1a", 0.5145, 0.6911, 0.302], ["O", "1a", 0.6921, 0.5385, 0.0362], ["O", "1a", 0.6962, 0.0611, 0.9089], ["O", "1a", 0.7063, 0.2532, 0.7264], ["O", "1a", 0.7098, 0.763, 0.7237], ["O", "1a", 0.7215, 0.2191, 0.2247], ["O", "1a", 0.719, 0.2582, 0.9005], ["O", "1a", 0.7242, 0.0171, 0.3835], ["O", "1a", 0.7269, 0.5504, 0.5747], ["O", "1a", 0.7318, 0.2397, 0.0546], ["O", "1a", 0.7349, 0.7502, 0.5494], ["O", "1a", 0.7359, 0.2242, 0.3968], ["O", "1a", 0.7365, 0.7452, 0.8977], ["O", "1a", 0.74, 0.222, 0.5525], ["O", "1a", 0.7407, 0.734, 0.0529], ["O", "1a", 0.743, 0.6965, 0.2239], ["O", "1a", 0.7449, -0.005, 0.7641], ["O", "1a", 0.7471, 0.7245, 0.3962], ["O", "1a", 0.7488, 0.8952, 0.164], ["O", "1a", 0.7517, 0.4604, 0.4355], ["O", "1a", 0.7586, 0.423, 0.8192], ["O", "1a", 0.7984, 0.3814, 0.2931], ["O", "1a", 0.8108, 0.9083, 0.6243], ["O", "1a", 0.8478, 0.039, 0.1225], ["O", "1a", 0.8659, 0.5661, 0.7936], ["O", "1a", 0.8998, 0.0571, 0.6614], ["O", "1a", 0.9064, 0.4774, 0.9326], ["O", "1a", 0.9051, 0.523, 0.3309], ["O", "1a", 0.9106, 0.9553, 0.2635], ["O", "1a", 0.9318, 0.3926, 0.075], ["O", "1a", 0.9519, 0.9243, 0.8726], ["O", "1a", 0.9696, 0.404, 0.5377], ["O", "1a", 0.9725, 0.7395, 0.9744], ["O", "1a", 0.9726, 0.2123, 0.9746], ["O", "1a", 0.9776, 0.2083, 0.4747], ["O", "1a", 0.9795, 0.8718, 0.4022], ["O", "1a", 0.9842, 0.2376, 0.6468], ["O", "1a", 0.9893, 0.2248, 0.8015], ["O", "1a", 0.9919, 0.685, 0.4757], ["O", "1a", 0.9972, 0.724, 0.8036], ["O", "1a", 1.0019, 0.7033, 0.6499], ["O", "1a", 1.003, 0.1926, 0.1473]], "relaxed_in": "r²SCAN", "starting_structure": "a measured one from the Crystallography Open Database"}, "notes_on_the_results": {"notes": ["The run of LC-ωPBE didn't finish."]}, "run_times": {"this_calculation": ["LC-ωPBE single point (168 atoms, 4 k-points): 34 min on 32 vCPUs (AMD EPYC).", "The DFT code, double-range-separated hybrid single point with band energies, unfinished (168 atoms, 4 k-points, bands at 1 k-point): 19 h on 32 vCPUs (Intel Xeon).", "Together these used 618 vCPU-hours."]}}